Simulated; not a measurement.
{"formula": "Sr2ZnSnS5", "space_group": "Cmc2_1", "property": "orbital make-up of the electronic states", "method": {"name": "r²SCAN, with Löwdin's projections of the states", "program": "our DFT code", "known_error": "In our tests on 61 crystals, our DFT code and VASP agreed within 0.05 eV on a centre and 1 point on a share nine times in ten, but another choice of orbitals often changes a share by 10 to 60% of itself, and typically moves a centre by 0.1 eV, or by 0.3 for an early metal's d and 0.7 for a metal's p."}, "notes": ["Our DFT code projects the states on free atoms' orbitals, made orthogonal by Löwdin's method, and our own script averages over energy, so counts and shares are approximate.", "A shell's centre is the mean energy of the middle 80% of its filled states, over all its element's atoms, and its marks are the means around their 10% and 90% points. Its count includes its share of the bonds, so a formally empty shell has one too.", "In our tests against measurement (in arXiv:1505.05245 and arXiv:2007.11150), r²SCAN put the d states of Zn and Cd 1.6 to 3.2 eV too high.", "Energies are from the valence-band top, and states are counted down to −17 eV. A shell may have gaps between its marks, so its centre is a mean and needn't be a level. Weight in a distant band can pull a mark far out, and the centre too.", "The shares of the highest filled and the lowest empty state are means over any states that are degenerate with them. Those within 0.3 eV can differ, since a flatter band nearby can outweigh that state.", "The rest of the states lies in shells that aren't named, such as most elements' outer s, or in no orbital, as between the atoms. Most metals' empty p shells aren't projected on, so their neighbours' counts and shares take in part of that weight.", "The empty d shell of Sr is projected on for the shares, and not for the counts.", "The d shell of Sr is wide enough to take in part of the neighbours' states, so its weight in the filled states can be too high.", "These states are calculated without spin–orbit coupling, which would split Sn 5p."], "values": {"filled_shells": {"Zn 3d": {"electrons_per_atom": 10.0, "centre_eV": -5.98, "lower_mark_eV": -6.3, "upper_mark_eV": -5.4}, "Sn 5s": {"electrons_per_atom": 1.2, "centre_eV": -7.83, "lower_mark_eV": -13.3, "upper_mark_eV": -5.6}, "Sn 5p": {"electrons_per_atom": 2.0, "centre_eV": null, "lower_mark_eV": null, "upper_mark_eV": -2.5}, "S 3p": {"electrons_per_atom": 5.1, "centre_eV": -1.93, "lower_mark_eV": -4.5, "upper_mark_eV": -0.6}}, "shares_within_0.3_eV_of_the_valence_band_top_percent": {"S 3p": 91, "Zn 3d": 3, "Sr 4d": 3, "the rest": 2}, "shares_within_0.3_eV_of_the_conduction_band_bottom_percent": {"S 3p": 38, "Sn 5s": 32, "Sr 4d": 13, "Sn 5p": 1, "the rest": 16}, "shares_of_the_highest_filled_state_percent": {"S 3p": 93, "Zn 3d": 3, "Sr 4d": 2, "the rest": 2}, "shares_of_the_lowest_empty_state_percent": {"S 3p": 33, "Sn 5s": 32, "Sr 4d": 15, "the rest": 19}}, "structure": {"cell": {"a": 3.918, "b": 17.262, "c": 12.41}, "sites": [["Sr", "4a", 0, 0.1022, 0], ["Sr", "4a", 0, 0.1266, 0.3679], ["Zn", "4a", 0, 0.4403, 0.2404], ["Sn", "4a", 0, 0.215, 0.6543], ["S", "4a", 0, 0.0655, 0.6369], ["S", "4a", 0, 0.278, 0.0125], ["S", "4a", 0, 0.3017, 0.2956], ["S", "4a", 0, 0.3582, 0.6772], ["S", "4a", 0, 0.4983, 0.9002]], "relaxed_in": "r²SCAN", "starting_structure": "a calculated one from the Alexandria database"}, "ground_state": {"method": "r²SCAN", "program": "our DFT code", "energy_above_hull_meV_per_atom": 44, "magnetic_order": "none"}, "notes_on_the_results": {"notes": ["Part of Sn 5p lies far down, among the s bands, which pull its lower mark down to −12.5 eV, and can pull its centre too, which comes out at −6.00 eV, so neither is given as a value.", "The remaining notes are on the crystal's structure and ground state.", "At its size, the gap in r²SCAN is typically 20 to 40% too narrow, by our tests, and can be under half the real one."]}, "run_times": {"this_property": ["Our DFT code, r²SCAN single point with density of states, 2 runs (18 atoms, 192 k-points, 1,125-point k-mesh for the density of states): 1.9 min each on 16 vCPUs (AMD EPYC).", "Of these, the runs added for the analysis of the shells (methods run: r²SCAN) used 31 vCPU-minutes.", "Of these, the runs added for the analysis of the band edges (methods run: r²SCAN) used 31 vCPU-minutes.", "A calculation may also rest on runs that weren't added for it."]}}